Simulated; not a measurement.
{"formula": "RbNa4Ag3F12", "space_group": "Im-3", "property": "electric field gradients and quadrupole couplings", "method": {"name": "r²SCAN", "program": "dft", "known_error": "In our tests on 74 crystals, none a known magnet or with a U, 83 quadrupole couplings lay typically 10% from the measured ones, but small ones can be far off, and in four salts with nearly degenerate d orbitals Fe's Mössbauer splittings were mostly 1.6 to 3 times too large."}, "notes": ["The gradients are for atoms at rest. Vzz is the tensor's principal value of largest size. A coupling is the size of eQVzz/h, for the isotope's tabulated quadrupole moment Q (Stone, IAEA, INDC(NDS)-0833, 2021).", "The gradients are those of the magnetic state, whose order, uneven filling of the orbitals or slight distortion can give a site a gradient or an asymmetry that the structure's symmetry forbids. Where it makes a site's atoms differ, the largest is given. An NQR line leaves out the hyperfine field of that order, which would split it.", "The remaining notes are on the crystal's structure and ground state.", "Without a U, r²SCAN can turn an insulating oxide or halide with moments into a metal.", "r²SCAN can give a metal moments that are too large, or that the real one lacks, and can choose the wrong order."], "caution": "Some of these results are doubtful; see the notes after them.", "values": {"sites": {"Rb": {"Vzz_1e21_V_per_m2": 0.0}, "Na": {"Vzz_1e21_V_per_m2": 0.47, "asymmetry": 0.0, "Vzz_axis": "along ⟨111⟩", "isotope": "23Na", "quadrupole_coupling_size_MHz": 1.19, "highest_NQR_line_MHz": 0.594}, "Ag": {"Vzz_1e21_V_per_m2": -9.61, "asymmetry": 0.21}, "F": {"Vzz_1e21_V_per_m2": 13.8, "asymmetry": 0.07}}}, "structure": {"cell": {"a": 8.277}, "sites": [["Rb", "2a", 0, 0, 0], ["Na", "8c", 0.25, 0.25, 0.25], ["Ag", "6b", 0, 0.5, 0.5], ["F", "24g", 0, 0.1694, 0.3227]], "relaxed_in": "r²SCAN", "starting_structure": "a calculated one from the Alexandria database"}, "ground_state": {"method": "r²SCAN", "program": "dft", "energy_above_hull_meV_per_atom": 3, "magnetic_order": "ferromagnetic", "kind_of_order_is_decided_in_this_method": false}, "notes_on_the_results": {"notes": ["Among the atoms of Na, Vzz lies along 4 different directions.", "At Ag and F, a coarser mesh of k-points may change the gradient by up to a quarter, or by 0.04 × 10²¹ V/m² where it is small.", "The remaining notes are on the crystal's structure and ground state.", "The magnetic order is undecided, since the lowest states are too close to rank with confidence.", "The ground state's Fermi level lies less than 0.1 eV above a gap of about 1.3 eV, with 2 electrons between them for every 20 atoms, and less than 0.1 eV below a gap of about 0.9 eV, with 1 hole between them for every 20 atoms."]}, "run_times": {"this_property": ["r²SCAN single point with electric field gradients, 2 runs (20 atoms, spin-polarised): 9 s (7×7×7 k-mesh) and 13 s (9×9×9 k-mesh) on 16 vCPUs (AMD EPYC)."]}}